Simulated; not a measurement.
{"formula": "La6RuAu5", "space_group": "Immm", "property": "orbital make-up of the electronic states", "method": {"name": "r²SCAN, with Löwdin's projections of the states", "program": "our DFT code", "known_error": "In our tests on 61 crystals, our DFT code and VASP agreed within 0.05 eV on a centre and 1 point on a share nine times in ten, but another choice of orbitals often changes a share by 10 to 60% of itself, and typically moves a centre by 0.1 eV, or by 0.3 for an early metal's d and 0.7 for a metal's p."}, "notes": ["Our DFT code projects the states on free atoms' orbitals, made orthogonal by Löwdin's method, and our own script averages over energy, so counts and shares are approximate.", "A shell's centre is the mean energy of the middle 80% of its filled states, over all its element's atoms, and its marks are the means around their 10% and 90% points. Its count includes its share of the bonds, so a formally empty shell has one too.", "Energies are from the Fermi level, and states are counted down to −12 eV, or −17 for La 5d. A shell may have gaps between its marks, so its centre is a mean and needn't be a level. Weight in a distant band can pull a mark far out, and the centre too.", "Densities of states are of both spins, and are converged to about 5%, except beside narrow peaks and in dips. Those at the Fermi level are averaged over about 0.1 eV, so beside a steep edge they take in its tail.", "The rest of the states lies in shells that aren't named, such as most elements' outer s, or in no orbital, as between the atoms. Most metals' empty p shells aren't projected on, so their neighbours' counts and shares take in part of that weight.", "The d shell of La is wide enough to take in part of the neighbours' states, so its weight in the filled states and at the Fermi level can be too high.", "The f shell of La is empty in the free atom, so its count is mixed in from other states, and its weight in the filled states and at the Fermi level depends much on the projection.", "These states are calculated without spin–orbit coupling, which would split Au 5d."], "structure": {"cell": {"a": 5.247, "b": 7.445, "c": 15.925}, "sites": [["La", "4g", 0, 0.2312, 0], ["La", "8l", 0, 0.2602, 0.3428], ["Ru", "2b", 0, 0.5, 0.5], ["Au", "2c", 0.5, 0.5, 0], ["Au", "4i", 0, 0, 0.1854], ["Au", "4j", 0.5, 0, 0.3307]], "relaxed_in": "r²SCAN", "starting_structure": "a calculated one from the Alexandria database"}, "values": {"filled_shells": {"La 5d": {"electrons_per_atom": 2.2, "centre_eV": -2.34, "lower_mark_eV": -5.3, "upper_mark_eV": -0.3}, "La 4f": {"electrons_per_atom": 0.2, "centre_eV": -1.97, "lower_mark_eV": -5.0, "upper_mark_eV": -0.2}, "Ru 4d": {"electrons_per_atom": 7.4, "centre_eV": -1.74, "lower_mark_eV": -2.3, "upper_mark_eV": -1.1}, "Au 5d": {"electrons_per_atom": 9.6, "centre_eV": -4.87, "lower_mark_eV": -5.4, "upper_mark_eV": -4.1}}, "states_at_the_fermi_level_per_eV_per_atom": 0.8, "mean_states_per_eV_per_atom_in_ranges_from_the_fermi_level": {"−1.5 to 0 eV": 0.55, "−0.3 to 0 eV": 0.75, "0 to 0.3 eV": 0.86, "0 to 1.5 eV": 1.07}, "shares_at_the_fermi_level_percent": {"La 5d": 58, "La 4f": 8, "Au 5d": 5, "Ru 4d": 5, "the rest": 24}, "states_at_the_fermi_level_per_eV_per_atom_of_its_element": {"La 5d": 0.92, "La 4f": 0.12, "Ru 4d": 0.49, "Au 5d": 0.1}}, "ground_state": {"method": "r²SCAN", "program": "our DFT code", "energy_above_hull_meV_per_atom": 73, "magnetic_order": "none"}, "notes_on_the_results": {"notes": ["Within 1.5 eV of the Fermi level the density of states, per eV and atom and averaged over about 0.1 eV, is highest (1.80) at the upper end of that range. Within 1.5 eV of the Fermi level it is lowest (0.34) at −1.10 eV."]}, "run_times": {"this_property": ["Our DFT code, r²SCAN single point with density of states (12 atoms, 7×7×7 k-mesh, 13×13×13 k-mesh for the density of states): 72 s on 16 vCPUs (AMD EPYC)."]}}